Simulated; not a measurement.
{"formula": "Co3O2F4", "space_group": "P-1", "property": "orbital make-up of the electronic states", "method": {"name": "r²SCAN+U (U = 2.3 eV on Co), with Löwdin's projections of the states", "program": "our DFT code", "known_error": "In our tests on eleven compounds of Cr to Ni, VASP's U, which acts on other orbitals than our DFT code's, gave the d states 1 to 9 points more of the valence edge, in one made the lowest empty state another band's, and moved the d states' centre up by up to 0.4 eV and the anion's p down by up to 0.6 in the five where those were compared, while another choice of orbitals often changes a share by 10 to 60% of itself."}, "notes": ["Our DFT code projects the states on free atoms' orbitals, made orthogonal by Löwdin's method, and our own script averages over energy, so counts and shares are approximate.", "A shell's centre is the mean energy of the middle 80% of its filled states, over all its element's atoms, and its marks are the means around their 10% and 90% points. Its count includes its share of the bonds, so a formally empty shell has one too.", "What a shell has below the lowest energy that is counted, as in the 2s bands of N, O and F, is left out, so its count can be short.", "Energies are from the valence-band top, and states are counted down to −12 eV. A shell may have gaps between its marks, so its centre is a mean and needn't be a level. Weight in a distant band can pull a mark far out, and the centre too.", "The U lowers the filled states of the shell that it acts on and raises the empty ones, so these figures depend on its size.", "The shares of the highest filled and the lowest empty state are means over any states that are degenerate with them. Those within 0.3 eV can differ, since a flatter band nearby can outweigh that state.", "The rest of the states lies in shells that aren't named, such as most elements' outer s, or in no orbital, as between the atoms. Most metals' empty p shells aren't projected on, so their neighbours' counts and shares take in part of that weight.", "The remaining notes are on the crystal's structure and ground state.", "In our tests on five chlorides and bromides, the gap in r²SCAN with a U was up to 1.5 eV too narrow. We have tested no fluoride, whose gap may be several eV too narrow.", "r²SCAN+U can choose the wrong magnetic order, or give one to a crystal that really has none."], "caution": "The crystal's structure or ground state is in some doubt; see the notes after the results.", "values": {"filled_shells": {"Co 3d": {"electrons_per_atom": 6.9, "centre_eV": -4.08, "lower_mark_eV": -7.3, "upper_mark_eV": -0.9}, "O 2p": {"electrons_per_atom": 5.0, "centre_eV": -3.05, "lower_mark_eV": -6.4, "upper_mark_eV": -1.0}, "F 2p": {"electrons_per_atom": 5.7, "centre_eV": -4.69, "lower_mark_eV": -6.8, "upper_mark_eV": -2.6}}, "shares_within_0.3_eV_of_the_valence_band_top_percent": {"Co 3d": 65, "O 2p": 25, "F 2p": 8, "the rest": 3}, "shares_within_0.3_eV_of_the_conduction_band_bottom_percent": {"Co 3d": 81, "O 2p": 14, "F 2p": 4, "the rest": 2}, "shares_of_the_highest_filled_state_percent": {"Co 3d": 68, "O 2p": 25, "F 2p": 6, "the rest": 2}, "shares_of_the_lowest_empty_state_percent": {"Co 3d": 85, "O 2p": 8, "F 2p": 4, "the rest": 2}, "other_spins_edge_below_the_valence_band_top_eV": 0.06, "other_spins_edge_above_the_conduction_band_bottom_eV": 0.35, "top_and_bottom_have_opposite_spins": false}, "structure": {"cell": {"a": 4.642, "b": 5.612, "c": 7.612, "alpha": 86.47, "beta": 86.93, "gamma": 87.16}, "sites": [["Co", "1a", 0, 0, 0], ["Co", "1e", 0.5, 0.5, 0], ["Co", "2i", 0.0162, 0.6491, 0.3257], ["Co", "2i", 0.4686, 0.1797, 0.3448], ["O", "2i", 0.1979, 0.3589, 0.4454], ["O", "2i", 0.1831, 0.6955, 0.115], ["F", "2i", 0.2265, 0.035, 0.7532], ["F", "2i", 0.308, 0.1919, 0.1065], ["F", "2i", 0.2988, 0.8688, 0.4377], ["F", "2i", 0.3004, 0.5539, 0.7619]], "relaxed_in": "r²SCAN+U (U = 2.3 eV on Co)", "starting_structure": "a calculated one from the Materials Project"}, "ground_state": {"method": "r²SCAN+U", "program": "our DFT code", "energy_above_hull_meV_per_atom": 89, "magnetic_order": "ferrimagnetic", "kind_of_order_is_decided_in_this_method": false}, "notes_on_the_results": {"notes": ["The remaining notes are on the crystal's structure and ground state.", "Another structure of this formula, one from the Materials Project in space group Pmn2_1, lies 11 meV per atom below the crystal.", "The electrons with a U may settle in several states, and this is the lowest that a search found in this cell."]}, "run_times": {"this_property": ["Our DFT code, r²SCAN+U single point with density of states (18 atoms, 168 k-points, 960-point k-mesh for the density of states, spin-polarised): 2.8 min on 16 vCPUs (AMD EPYC)."]}}